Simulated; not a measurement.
{"formula": "Cu3NbS4", "space_group": "P-43m", "property": "vacancy", "of": {"defect": "Nb vacancy", "charge": 0}, "method": {"name": "r²SCAN supercell, relaxed in a fixed cell", "program": "dft", "known_error": "In 25 pure metals the vacancy's energy was 0.3 eV from the measured one on average and up to 1.1 eV off, and five vacancies other than O's in compounds with a gap were 0.2 to 1.1 eV too low; no alloy or metallic compound was checked, and of magnetic compounds only two oxides, whose O vacancies were 0.3 and 0.9 eV too high."}, "notes": ["It is in a supercell of 64 atoms that repeats every 11.0 Å.", "In the compound the chemical potential of Nb is at most its element's, and wherever it is lower, the vacancy costs less by as much.", "Only the neutral defect was calculated, though in a crystal with a gap a charged one may cost less.", "The remaining notes are on the crystal's structure and ground state.", "r²SCAN puts Cu's and Ag's filled d levels too high, so such a compound's gap is typically 0.6 to 1.1 eV too narrow, and can close."], "structure": {"cell": {"a": 5.485}, "sites": [["Cu", "3c", 0, 0.5, 0.5], ["Nb", "1b", 0.5, 0.5, 0.5], ["S", "4e", 0.2568, 0.2568, 0.2568]], "relaxed_in": "r²SCAN", "starting_structure": "a measured one from the Crystallography Open Database"}, "values": {"formation_energy_with_its_atom_put_in_its_element_eV": 6.24, "the_same_with_no_atom_moved_eV": 7.29, "element_as": "bcc Nb (space group Im-3m)", "change_of_net_moment_muB": 1.0}, "ground_state": {"method": "r²SCAN", "program": "dft", "energy_above_hull_meV_per_atom": 0, "magnetic_order": "none"}, "notes_on_the_results": {"notes": ["Relaxing moves the nearest atoms: 4 S by 0.12 Å inwards; 6 Cu by 0.19 Å inwards.", "The crystal's gap in r²SCAN is 1.83 eV, and the vacancy leaves 1.0 electrons in it, about 0.3 eV above the valence band, and 5.0 empty states in it, about 0.5 eV above the valence band.", "A learned potential (PET-OMat) gave DFT its first guess. It also pushed the atoms around this vacancy to look for other minima, and the lowest that it reached in that way led DFT to a higher form. Three further starting structures for DFT had a new bond or two between the vacancy's anions, or one anion moved into the empty site. Those gave no clearly lower form. Also relaxed: the same site from a pushed guess, 0.26 eV higher (its largest move is S's 0.94 Å and its shortest new contact is S–S at 2.13 Å); the same site from a starting structure with an anion in the empty site, 0.88 eV higher (its largest move is S's 2.69 Å and its shortest new contact is Cu–S at 2.23 Å)."]}, "run_times": {"this_property": ["The learned potential PET-OMat, relaxations of a supercell with a vacancy (63 atoms, 1 defect position): 48 s on 16 vCPUs (AMD EPYC).", "r²SCAN relaxation in a fixed cell, 11 runs (4 k-points): from 12 s (64 atoms, 4 steps) to 84 s (63 atoms, spin-polarised, 8 steps) on 16 vCPUs (AMD EPYC), summing to 6.1 min.", "r²SCAN single point, 5 runs (63 atoms, 4 k-points, spin-polarised): 51 s to 3.2 min each on 4 vCPUs (AMD EPYC), summing to 7.8 min.", "r²SCAN single point, 11 runs (63 atoms, spin-polarised): from 21 s to 37 s (both of those: 4 k-points) on 16 vCPUs (AMD EPYC), summing to 5.3 min.", "r²SCAN single point, 2 runs (8 atoms): 6 s (32 k-points) and 6 s (6×6×6 k-mesh) on 4 vCPUs.", "Together these used 3.8 vCPU-hours.", "Its runs, timed or not, include those on the perfect crystal, but not any shared ones behind its element's energy."]}}